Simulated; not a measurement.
{"formula": "TlBr2", "space_group": "Pnna", "property": "Seebeck coefficient against doping and temperature", "of": {"carriers": "electrons"}, "method": {"name": "Boltzmann equation at a constant relaxation time, on r²SCAN's bands with spin–orbit coupling and without rVV10", "program": "The DFT code and BoltzTraP2 26.3.1", "known_error": "In our only tests with gaps over 1 eV in r²SCAN, on three oxides and TiCoSb, whose gaps reach 2.2 eV, it fell short of all 14 measured coefficients, typically by a third. Our checks add no k-points between the lines that a note describes, so a value can occasionally be off by several times what they show, above all where many bands cross near an edge, as in a supercell."}, "notes": ["Each mass is that of one parabolic band with as many electrons and the same conductivity or Seebeck coefficient.", "The values without an axis are for grains of all orientations side by side.", "While one sign of carrier conducts, the coefficient depends on how the relaxation time changes with energy, and not on its length. The second set of values has scattering in proportion to the density of states, which in doped crystals missed measurements by more, nearly always falling short, and sometimes had the wrong sign.", "Doping only moves the Fermi level in the static crystal's bands, which is crude at 10²¹ per cm³. Phonon drag and polarons are left out, and whether the crystal can be so doped or so heated isn't calculated.", "The remaining notes are on the crystal's structure and ground state.", "The gap of a halide in r²SCAN+rVV10 is typically 25 to 35% too narrow, by our tests."], "structure": {"cell": {"a": 7.986, "b": 10.144, "c": 10.429}, "sites": [["Tl", "4c", 0.25, 0, 0.1779], ["Tl", "4d", 0.676, 0.25, 0.25], ["Br", "8e", -0.0055, 0.0503, 0.3248], ["Br", "8e", 0.1432, 0.6956, 0.4599]], "relaxed_in": "r²SCAN+rVV10", "starting_structure": "a measured one from the Crystallography Open Database"}, "values": {"net_doping_per_cm3": [1e+18, 1e+19, 1e+20, 1e+21], "seebeck_coefficient_microvolt_per_K": {"300 K": [-433, -241, -94, -55], "600 K": [-552, -356, -187, -79], "900 K": [-633, -436, -250, -99]}, "seebeck_coefficient_with_scattering_by_density_of_states_microvolt_per_K": {"300 K": [-382, -191, -38, 14], "600 K": [-468, -272, -91, 9], "900 K": [-532, -334, -146, -13]}, "seebeck_coefficient_by_axis_microvolt_per_K": {"a": {"300 K": [-432, -240, -92, -44], "600 K": [-546, -351, -180, -73], "900 K": [-625, -428, -243, -96]}, "b": {"300 K": [-430, -238, -89, -58], "600 K": [-546, -351, -182, -81], "900 K": [-628, -432, -247, -98]}, "c": {"300 K": [-437, -245, -101, -59], "600 K": [-564, -369, -200, -83], "900 K": [-645, -448, -261, -101]}}, "conductivity_over_relaxation_time_1e18_per_ohm_m_s": {"300 K": [0.043, 0.43, 3.9, 24], "600 K": [0.037, 0.37, 3.3, 21], "900 K": [0.029, 0.29, 2.7, 18]}, "conductivity_over_relaxation_time_by_axis_1e18_per_ohm_m_s": {"a": {"300 K": [0.045, 0.45, 4.0, 22], "600 K": [0.038, 0.37, 3.4, 19], "900 K": [0.028, 0.28, 2.6, 16]}, "b": {"300 K": [0.048, 0.47, 4.1, 25], "600 K": [0.04, 0.39, 3.5, 21], "900 K": [0.03, 0.3, 2.8, 18]}, "c": {"300 K": [0.037, 0.37, 3.5, 27], "600 K": [0.034, 0.33, 3.2, 23], "900 K": [0.028, 0.28, 2.6, 19]}}, "undoped_seebeck_coefficient_microvolt_per_K": {"900 K": -841}, "undoped_seebeck_coefficient_with_scattering_by_density_of_states_microvolt_per_K": {"900 K": -958}, "undoped_seebeck_coefficient_by_axis_microvolt_per_K": {"a": {"900 K": -865}, "b": {"900 K": -943}, "c": {"900 K": -720}}, "undoped_conductivity_over_relaxation_time_1e18_per_ohm_m_s": {"900 K": 0.00017}, "undoped_conductivity_over_relaxation_time_by_axis_1e18_per_ohm_m_s": {"a": {"900 K": 0.00017}, "b": {"900 K": 0.00017}, "c": {"900 K": 0.00018}}, "undoped_carriers_of_each_sign_per_cm3": {"900 K": 5400000000000000.0}, "fermi_level_above_the_conduction_band_bottom_eV": {"300 K": [-0.07, 0.0, 0.11, 0.3], "600 K": [-0.19, -0.07, 0.07, 0.28], "900 K": [-0.36, -0.18, 0.01, 0.25]}, "conductivity_mass_in_electron_masses": {"300 K": [0.65, 0.66, 0.73, 1.2], "600 K": [0.76, 0.77, 0.85, 1.3], "900 K": [0.98, 0.99, 1.1, 1.6]}, "seebeck_mass_in_electron_masses": {"300 K": [0.63, 0.63, 0.72, 1.8], "600 K": [0.79, 0.8, 0.92, 1.4], "900 K": [0.98, 0.99, 1.1, 1.2]}, "highest_power_factor_over_relaxation_time_1e10_W_per_m_K2_s": {"300 K": 7.6, "600 K": 16, "900 K": 22}, "doping_at_that_power_factor_per_cm3": {"300 K": 8e+20, "600 K": 5e+20, "900 K": 4e+20}, "seebeck_coefficient_at_that_power_factor_microvolt_per_K": {"300 K": -61, "600 K": -112, "900 K": -155}, "with_a_coefficient_of_at_least_100_microvolt_per_K": {"highest_power_factor_over_relaxation_time_1e10_W_per_m_K2_s": {"300 K": 3.3}, "doping_at_that_power_factor_per_cm3": {"300 K": 8e+19}, "seebeck_coefficient_at_that_power_factor_microvolt_per_K": {"300 K": -101}}, "gap_of_these_bands_eV": 1.73}, "ground_state": {"method": "r²SCAN+rVV10", "program": "dft", "energy_above_hull_meV_per_atom": 1, "magnetic_order": "none"}, "notes_on_the_results": {"notes": ["The bands have a gap of 1.73 eV, against a gap of 1.75 eV without spin–orbit coupling.", "Within 0.3 eV of their bottom, the conduction bands have minima at Γ (one valley), at Γ (one valley, 0.16 eV higher) and at the zone-boundary point k = (0.5, 0.5, 0.5) (one valley, shared by 2 bands, 0.26 eV higher). Here k is in the reciprocal axes of the conventional cell. Valleys with a barrier of under 15 meV between them count as one. Where two bands cross, the interpolation can make the crossing look like a valley.", "The sums count the calculated bands' states within 1.2 eV of the band edges, with BoltzTraP2's limit on the Fermi function's argument (fd._FD_XMAX) set to 60. For the second set, our script finds the mean squared velocity at each energy in bins of 0.005 meV, on up to eight randomly shifted k-meshes.", "BoltzTraP2 interpolated the bands from 181 k-points that symmetry leaves distinct, and misses further points near the edges by about 2 meV. The crystal's lattice planes lie up to 10.4 Å apart, so each k-point near a band edge was put on a line of 12 across the zone, at right angles to those planes. As a check, the sums were repeated with lines of half as many, and with a Fourier series that is smoother from one line to the next, each time with other random shifts. That changes the given tables of Seebeck coefficients and conductivities by 5% or less, with a coefficient's size taken as at least 86 μV/K and at most 500.", "The undoped values hang on the gap, and the coefficient above all on the assumption that electrons and holes have the same relaxation time. At 900 K they hold only for a perfect crystal, since a real one's defects can outnumber so few carriers. At 300 and 600 K so few carriers cross the gap that they aren't given.", "The highest power factor is sought among the dopings of 10¹⁷ to 10²¹ per cm³ that give the coefficient the carriers' own sign, and leave the Fermi level within 0.5 eV of the gap. At 300 K its coefficient is under 100 μV/K in size, so the carriers' own conduction of heat would leave a poor thermoelectric."]}, "run_times": {"this_property": ["r²SCAN single point (24 atoms, 3×3×3 k-mesh): 26 s on 4 vCPUs (AMD EPYC).", "r²SCAN single point (24 atoms, 54 k-points): 12 s on 16 vCPUs (AMD EPYC).", "r²SCAN single point with band energies, 2 runs (24 atoms, 3×3×3 k-mesh): 8 s (bands at 4 k-points) and 18 s (bands at 47 k-points) on 16 vCPUs (AMD EPYC).", "r²SCAN+SOC single point with band energies, 3 runs (24 atoms, 3×3×3 k-mesh): from 29 s (bands at 4 k-points) to 86 s (bands at 81 k-points) on 16 vCPUs (Intel Xeon), summing to 2.5 min.", "r²SCAN+SOC single point with band energies (24 atoms, 3×3×3 k-mesh, bands at 114 k-points): 4.5 min on 16 vCPUs (Intel Xeon).", "BoltzTraP2, band interpolation and Boltzmann transport, 3 runs (24 atoms, 26 bands): from 17 s to 26 s (both of those: 181 irreducible k-points) on 4 vCPUs (AMD EPYC), summing to 68 s.", "BoltzTraP2, band interpolation and search for valleys (24 atoms, 26 bands, 73 irreducible k-points): 2 s on 4 vCPUs (Intel Xeon).", "Together these used 2.1 vCPU-hours."]}}